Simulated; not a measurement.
{"formula": "Ag5PS4Cl2", "space_group": "Amm2", "property": "relaxed structure and formation energy", "method": {"name": "r²SCAN", "program": "dft", "known_error": "On compounds other than oxides and halides in our tests, it missed measured formation enthalpies by 0.06 eV per atom and volumes by 1.6% on average. Its competing phases and elements may have used any of our builds. Put on one zero, their energies agreed within 0.13 meV per atom in nine of ten, but about one magnetic run in fifty ended in another state."}, "notes": ["A learned potential took the relaxation's first steps, and DFT finished it. No distortion of lower symmetry was looked for, except any that an order of spins or orbitals brings, so the crystal may be unstable against one.", "The hull is built from a list of measured and predicted phases of these elements, in the same method. Most of those were relaxed by a learned potential and then loosely by DFT, which in a few left the potential's cell as it was.", "In our tests the cohesive energies of 22 transition metals missed by 0.4 eV per atom on average, and a compound carries its elements' errors in proportion.", "A label such as Ag1 counts that element's sites, in the structure's order.", "Our list of phases has no other structure of this formula, so none was compared.", "r²SCAN puts Cu's and Ag's filled d levels too high, so such a compound's gap is typically 0.6 to 1.1 eV too narrow, and can close."], "structure": {"cell": {"a": 7.419, "b": 11.22, "c": 6.211}, "sites": [["Ag", "2a", 0, 0, 0], ["Ag", "8f", 0.2803, 0.1945, 0.4562], ["P", "2b", 0.5, 0, 0.0547], ["S", "4c", 0.272, 0, 0.2467], ["S", "4e", 0.5, 0.1463, 0.8524], ["Cl", "4d", 0, 0.1698, 0.7053]], "relaxed_in": "r²SCAN", "before_relaxation": {"source": "a measured one from the Crystallography Open Database", "space_group": "Amm2", "cell": {"a": 7.409, "b": 11.143, "c": 6.258}, "sites": [["Ag", "2a", 0, 0, 0], ["Ag", "8f", 0.2792, 0.191, 0.4706], ["P", "2b", 0.5, 0, 0.0581], ["S", "4c", 0.2723, 0, 0.2478], ["S", "4e", 0.5, 0.1481, 0.8578], ["Cl", "4d", 0, 0.1732, 0.7147]]}}, "values": {"formation_energy_eV_per_atom": -0.403, "energy_above_hull_meV_per_atom": 0, "cohesive_energy_eV_per_atom": 3.08, "band_gap_eV": 1.83, "gap_is_direct": false, "least_direct_gap_eV": 2.13, "density_g_per_cm3": 4.94, "volume_Å3_per_atom": 21.54, "magnetic_order": "none", "dimensions_of_bonding": 3, "is_polar": true, "nearest_neighbours_Å": {"P–S": 2.07, "Ag–S": 2.5, "Ag–Cl": 2.61}, "neighbours": {"Ag1": "2 S at 2.53 Å and 2 Cl at 2.64 Å [AgS₂Cl₂ tetrahedron, angles 92 to 115°]", "Ag2": "3 S (1 at 2.50, 1 at 2.54 and 1 at 3.00 Å) and 2 Cl at 2.61 and 3.01 Å [distorted AgS₃Cl₂ square pyramid]", "P": "4 S at 2.07 Å", "S1": "1 P at 2.07 Å and 3 Ag (1 at 2.53 and 2 at 2.54 Å)", "S2": "1 P at 2.07 Å and 4 Ag (2 at 2.50 and 2 at 3.00 Å)", "Cl": "5 Ag (2 at 2.61, 1 at 2.64 and 2 at 3.01 Å)"}, "shortest_distances_of_other_pairs_Å": {"Ag–Ag": 3.26}, "lowest_mixture_of_other_formulas": [{"formula": "Ag15P4S16Cl3", "space_group": "I-43d", "share_of_atoms": 0.792, "formation_energy_eV_per_atom": -0.328, "structure_is_from": "the Materials Project"}, {"formula": "AgCl", "space_group": "Fm-3m", "share_of_atoms": 0.208, "formation_energy_eV_per_atom": -0.642, "structure_is_from": "the Materials Project"}], "energy_above_that_mixture_meV_per_atom": -10}, "measured": ["Measured at an unlisted temperature: a = 7.409 Å, b = 11.143 Å and c = 6.258 Å (Jörgens and Mewis, Solid State Sciences, 2007; COD 1509917). The relaxed volume is 0.1% larger. In the measured cell, the relaxed fractional coordinates put every atom within 0.06 Å of its measured place.", "The measured optical gap is 2.71 eV, at room temperature, by diffuse reflectance, taken here to be of the form with space group Amm2 (Gao et al., Chemical Communications, 2021).", "Measured: volume 21.53 Å³/atom (diffraction)."], "notes_on_the_results": {"notes": ["Through its 2 S and 2 Cl, Ag1 shares corners with 12 Ag (Ag–Cl/S–Ag 90 to 119°) and 2 P. Through its 3 S and 2 Cl, Ag2 shares edges with 4 Ag, and corners with 8 Ag (Ag–Cl/S–Ag 90 to 144°) and 3 P. Through its 4 S, P shares corners with 14 Ag.", "The formation energy is relative to fcc Ag, black P (measured enthalpies usually start from red P or else from white P, which lies higher), orthorhombic S₈ and Cl₂ molecules.", "The relaxed crystal is itself among the listed phases, one from the Materials Project, and the Materials Project or the COD lists a sample in its space group.", "No moments survive from a start with parallel spins.", "The band gap is indirect, from the zone-boundary point k = (0, 1, 0) to Γ. The least direct gap lies at Γ. Here k is in the reciprocal axes of the conventional cell."]}, "run_times": {"relaxation_and_ground_state": ["r²SCAN single point, 2 runs (12 atoms): 18 s (45 k-points, spin-polarised) and 27 s (144 k-points) on 4 vCPUs (AMD EPYC).", "r²SCAN relaxation (12 atoms, 45 k-points, 6 steps): 64 s on 4 vCPUs (AMD EPYC).", "r²SCAN single point with band energies, 2 runs (12 atoms, 45 k-points): 11 s (bands at 9 k-points) and 27 s (bands at 67 k-points) on 4 vCPUs (AMD EPYC).", "Together these used 9.8 vCPU-minutes."]}}